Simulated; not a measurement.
{"formula": "VRhPd2", "space_group": "Pmmn", "property": "plasma frequency and Fermi velocity", "method": {"name": "r²SCAN", "program": "The DFT code and BoltzTraP2 26.3.1", "known_error": "In our tests on 28 metals, its plasma frequencies missed the measured ones by 13% in the median and were mostly too high, most of all in the magnets Fe and FeSn, at 1.7 and 2.6 times the measured."}, "notes": ["BoltzTraP2 interpolated the bands from 416 irreducible k-points. The sums over the Fermi surface are at 300 K, without spin–orbit coupling. The plasma frequency is Drude's, unscreened. All electrons are taken to have one mean free path λ, which isn't calculated. Correlations that make electrons heavier are left out.", "These are the figures of the magnetic order that is given, and can change much with that order.", "The remaining notes are on the crystal's structure and ground state.", "r²SCAN can give a metal moments that are too large, or that the real one lacks, and can choose the wrong order."], "values": {"plasma_frequency_eV": 3.2, "rms_fermi_velocity_1e5_m_per_s": 3.2, "resistivity_times_mean_free_path_1e-16_ohm_m2": 16.8, "lowest_plasma_frequency_eV": 2.22, "highest_plasma_frequency_eV": 3.71, "resistivity_times_mean_free_path_along_best_axis_1e-16_ohm_m2": 13.0, "resistivity_times_mean_free_path_along_worst_axis_1e-16_ohm_m2": 36.4}, "structure": {"origin_choice": 2, "cell": {"a": 4.312, "b": 5.403, "c": 4.827}, "sites": [["V", "2a", 0.25, 0.25, 0.1491], ["Rh", "2b", 0.25, 0.75, 0.149], ["Pd", "4e", 0.25, 0.5002, 0.6632]], "relaxed_in": "r²SCAN", "starting_structure": "a calculated one from the Alexandria database"}, "ground_state": {"method": "r²SCAN", "program": "dft", "energy_above_hull_meV_per_atom": 60, "magnetic_order": "antiferromagnetic"}, "notes_on_the_results": {"notes": ["The plasma frequency is 3.71 eV along b, 3.45 along a and 2.22 along c, with a root mean square of 3.20. On their own k-mesh, these sums have 0.54 states per eV and atom at the Fermi level.", "The resistivity times λ is 13.0 × 10⁻¹⁶ Ω m² along b, 13.5 along a and 36.4 along c, with a harmonic mean of 16.8."]}, "run_times": {"this_property": ["r²SCAN single point with band energies, 6 runs (16 atoms, 392 k-points, spin-polarised): from 36 s (bands at 72 k-points) to 98 s (bands at 320 k-points) on 16 vCPUs (AMD EPYC), summing to 6.2 min.", "BoltzTraP2, band interpolation and Boltzmann transport, 3 runs (16 atoms, 24 bands): from 5 s (72 irreducible k-points) to 6 s (416 irreducible k-points) on 4 vCPUs (Intel Xeon), summing to 16 s.", "Together these used 1.7 vCPU-hours."]}}